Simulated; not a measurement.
{"formula": "Sc6AlAs2", "space_group": "P-62m", "property": "plasma frequency and Fermi velocity", "method": {"name": "r²SCAN", "program": "The DFT code and BoltzTraP2 26.3.1", "known_error": "In our tests on 28 metals, its plasma frequencies missed the measured ones by 13% in the median and were mostly too high, most of all in the magnets Fe and FeSn, at 1.7 and 2.6 times the measured."}, "notes": ["BoltzTraP2 interpolated the bands from 108 irreducible k-points. The sums over the Fermi surface are at 300 K, without spin–orbit coupling. The plasma frequency is Drude's, unscreened. All electrons are taken to have one mean free path λ, which isn't calculated. Correlations that make electrons heavier are left out.", "These are the figures of the magnetic order that is given, and can change much with that order.", "The remaining notes are on the crystal's structure and ground state.", "r²SCAN can give a metal moments that are too large, or that the real one lacks, and can choose the wrong order."], "values": {"plasma_frequency_eV": 1.75, "rms_fermi_velocity_1e5_m_per_s": 2.31, "resistivity_times_mean_free_path_1e-16_ohm_m2": 39.9, "lowest_plasma_frequency_eV": 1.51, "highest_plasma_frequency_eV": 2.15, "resistivity_times_mean_free_path_along_best_axis_1e-16_ohm_m2": 26.4, "resistivity_times_mean_free_path_along_worst_axis_1e-16_ohm_m2": 53.6, "spin_polarisation_of_current_percent": -20}, "structure": {"cell": {"a": 7.292, "c": 4.111}, "sites": [["Sc", "3f", 0.4142, 0, 0], ["Sc", "3g", 0.7472, 0, 0.5], ["Al", "1a", 0, 0, 0], ["As", "2d", "1/3", "2/3", 0.5]], "relaxed_in": "r²SCAN", "starting_structure": "a calculated one from the Alexandria database"}, "ground_state": {"method": "r²SCAN", "program": "dft", "energy_above_hull_meV_per_atom": 49, "magnetic_order": "ferromagnetic"}, "notes_on_the_results": {"notes": ["The plasma frequency is 1.51 eV in the ab plane and 2.15 along c, with a root mean square of 1.75.", "The resistivity times λ is 53.6 × 10⁻¹⁶ Ω m² in the ab plane and 26.4 along c, with a harmonic mean of 39.9.", "The mean plasma frequency is 1.11 eV for the majority spin and 1.35 eV for the minority spin, which add in squares. In these sums the two spins have 0.12 and 0.35 states per eV and atom, with root-mean-square velocities of 2.93 and 2.06 × 10⁵ m/s. With one relaxation time, the current's spin polarisation is 20%, in favour of the minority spin."]}, "run_times": {"this_property": ["r²SCAN single point with band energies, 3 runs (9 atoms, 576 k-points, spin-polarised): from 25 s (bands at 48 k-points) to 42 s (bands at 320 k-points) on 16 vCPUs (AMD EPYC), summing to 95 s.", "BoltzTraP2, band interpolation and Boltzmann transport, 2 runs (9 atoms, 11 bands): 5 s (48 irreducible k-points) and 5 s (108 irreducible k-points) on 4 vCPUs (AMD EPYC).", "Together these used 26 vCPU-minutes."]}}